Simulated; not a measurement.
{"formula": "HoZn3", "space_group": "Pnma", "property": "surface energy and work function", "of": {"face": "(1 0 0)", "termination": "Zn, with Zn at 0.80 Å beneath it as cut"}, "method": {"name": "r²SCAN on a slab", "program": "our DFT code", "known_error": "In our r²SCAN tests, work functions were 0.2 eV too low on average and up to 0.7 (37 faces of 16 crystals), and five elements' mean surface energies within 21% of measurement; compounds' are untested."}, "notes": ["The surface stress is rough: in our test on one face of a metal, it went from 0.8 to 1.9 N/m with the mesh and the thickness.", "The cut isn't flat, but goes round some atoms.", "The cut breaks 28.1 Ho–Zn (2.95 to 3.39 Å) and 23.4 Zn–Zn (2.54 to 3.04 Å) bonds per nm², for the two new faces together.", "The slab is bare and stoichiometric. A learned potential (PET-OMat) chose its cut and starting positions, from which r²SCAN relaxed it. A reconstruction may have been missed, and no other thickness was tried.", "The remaining notes are on the crystal's structure and ground state.", "Ho is calculated as trivalent, with its 4f electrons held in the core, so their moment and levels are left out. Its PAW file is pslibrary's, regenerated with an added f projector that was set by agreement with VASP."], "caution": "The crystal's structure or ground state is in some doubt; see the notes after the results.", "structure": {"cell": {"a": 6.62, "b": 4.308, "c": 9.925}, "sites": [["Ho", "4c", 0.2198, 0.25, 0.1615], ["Zn", "4c", 0.0831, 0.25, 0.8534], ["Zn", "4c", 0.2795, 0.25, 0.4563], ["Zn", "4c", 0.4624, 0.25, 0.895]], "relaxed_in": "r²SCAN", "starting_structure": "a measured one from the Crystallography Open Database", "slab": {"atoms": 32, "thickness_A": 13.2, "surface_cell": {"a": 4.31, "b": 9.92, "gamma": 90.0}}}, "values": {"surface_energy_J_per_m2": 1.46, "work_function_eV": 3.7, "tensile_surface_stress_averaged_over_directions_N_per_m": 0.0, "outer_atoms_move_out_from_slab_middle_A": {"Zn": -0.25}}, "ground_state": {"method": "r²SCAN", "program": "our DFT code", "energy_above_hull_meV_per_atom": 0, "magnetic_order_without_4f_moments": "none"}, "notes_on_the_results": {"notes": ["Another cut of this face gives 1.37 J/m², as the mean of its two sides.", "Another cut of this face gives 1.4 J/m², as the mean of its two sides.", "The remaining notes are on the crystal's structure and ground state.", "Only estimates put some other structures of this formula higher, so one may still be lower. They rest partly on a stored DFT result in VASP's r²SCAN, shifted by a fit to the scale of our DFT code's r²SCAN, and partly on a structure that a learned potential relaxed, and DFT didn't."]}, "run_times": {"this_property": ["The learned potential PET-OMat, first guess at the structure, which DFT may not use (16 atoms): 10 s on 4 vCPUs (AMD EPYC).", "The learned potential PET-OMat, screening and relaxations of candidate slabs, 3 runs (at most 112 atoms): from 1.7 min (1 face) to 5.9 min (14 faces) on 16 vCPUs (AMD EPYC), summing to 9.3 min.", "Our DFT code, r²SCAN relaxation in a fixed cell, 6 runs (cell with vacuum): from 24 s (32 atoms, 36 k-points, 4 steps) to 2.1 min (64 atoms, 20 k-points, 5 steps) on 16 vCPUs (AMD EPYC), summing to 5.2 min.", "Our DFT code, r²SCAN single point, 10 runs: from 20 s (16 atoms, 819 k-points) to 2.7 min (64 atoms, 42 k-points, cell with vacuum) on 16 vCPUs (AMD EPYC), summing to 8.0 min.", "Together these used 6.0 vCPU-hours.", "These runs were for 6 cuts of its faces together."]}}